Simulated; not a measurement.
{"formula": "Hf2ZnSi2", "space_group": "C2/m", "property": "Bader charges", "method": {"name": "r²SCAN, with Bader's analysis of the density", "program": "our DFT code", "known_error": "In our tests on over 100 crystals, our DFT code's and VASP's mean charges of an element differed by 0.01 e in the median, and by about 0.3 e at most, in perchlorates, where our DFT code's match a calculation with all the electrons."}, "notes": ["Sites are numbered by element in the order of the structure's list, and are given only where an element's atoms differ by 0.05 e or more.", "A Bader charge is not an oxidation state: in a salt it's usually smaller, and in an alloy it also counts how the atoms share the space.", "Our own script averages the atoms' charges, and gives any maximum of the density on a bond between two like atoms of a non-metal or metalloid to those atoms.", "Electrons between the atoms, as in an electride, count as an atom's unless the density has a maximum there.", "The values leave out spin–orbit coupling."], "values": {"mean_charges_e": {"Hf": 1.38, "Zn": -0.42, "Si": -1.17}, "charges_of_unlike_sites_e": {"Si1": -0.94, "Si2": -1.4}, "mean_basin_volumes_Å3": {"Hf": 14.8, "Zn": 14.3, "Si": 18.8}}, "structure": {"cell": {"a": 10.033, "b": 3.831, "c": 9.461, "beta": 116.28}, "sites": [["Hf", "4i", 0.0129, 0, 0.1787], ["Hf", "4i", 0.1933, 0, 0.6062], ["Zn", "4i", 0.294, 0, 0.1648], ["Si", "4i", 0.3643, 0, 0.9376], ["Si", "4i", 0.4651, 0, 0.6047]], "relaxed_in": "r²SCAN", "starting_structure": "a calculated one from the Alexandria database"}, "ground_state": {"method": "r²SCAN", "program": "our DFT code", "energy_above_hull_meV_per_atom": 70, "magnetic_order": "none"}, "run_times": {"this_property": ["Our DFT code, r²SCAN single point with Bader charges (10 atoms, 540 k-points): 16 s on 16 vCPUs (AMD EPYC)."]}}